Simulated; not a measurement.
{"formula": "KAg3F6", "space_group": "Cmmm", "property": "relaxed structure and formation energy", "method": {"name": "r²SCAN", "program": "dft", "known_error": "On oxides and halides in our tests, it missed measured formation enthalpies by 0.07 eV per atom and volumes by 1% on average. Its competing phases and elements may have used any of our builds. Put on one zero, their energies agreed within 0.13 meV per atom in nine of ten, but about one magnetic run in fifty ended in another state."}, "notes": ["A learned potential took the relaxation's first steps, and DFT finished it. No distortion of lower symmetry was looked for, except any that an order of spins or orbitals brings, so the crystal may be unstable against one.", "The hull is built from a list of measured and predicted phases of these elements, in the same method. Most of those were relaxed by a learned potential and then loosely by DFT, which in a few left the potential's cell as it was.", "In our tests the cohesive energies of 22 transition metals missed by 0.4 eV per atom on average, and a compound carries its elements' errors in proportion.", "The states at the Fermi level are averaged over about 0.1 eV.", "A label such as Ag1 counts that element's sites, in the structure's order.", "The formation energy is relative to bcc K, fcc Ag and F₂ molecules.", "Our list of phases has no other structure of this formula, so none was compared.", "Without a U, r²SCAN can turn an insulating oxide or halide with moments into a metal.", "r²SCAN can give a metal moments that are too large, or that the real one lacks, and can choose the wrong order."], "structure": {"cell": {"a": 7.833, "b": 11.505, "c": 3.675}, "sites": [["K", "2a", 0, 0, 0], ["Ag", "2b", 0.5, 0, 0], ["Ag", "4f", 0.25, 0.25, 0.5], ["F", "4j", 0, 0.1724, 0.5], ["F", "8p", 0.1919, 0.3762, 0]], "relaxed_in": "r²SCAN", "before_relaxation": {"source": "a calculated one from the Alexandria database", "space_group": "Cmmm", "cell": {"a": 7.992, "b": 11.689, "c": 3.742}, "sites": [["K", "2a", 0, 0, 0], ["Ag", "2b", 0.5, 0, 0], ["Ag", "4f", 0.25, 0.25, 0.5], ["F", "4j", 0, 0.1735, 0.5], ["F", "8p", 0.1909, 0.3751, 0]]}}, "values": {"formation_energy_eV_per_atom": -1.634, "energy_above_hull_meV_per_atom": 22, "cohesive_energy_eV_per_atom": 3.11, "band_gap_eV": 0.0, "states_at_fermi_level_per_eV_per_atom": 0.14, "unenhanced_sommerfeld_coefficient_mJ_per_K2_per_mol_of_atoms": 0.34, "density_g_per_cm3": 4.78, "volume_Å3_per_atom": 16.56, "magnetic_order": "ferrimagnetic", "kind_of_order_is_decided_in_this_method": true, "net_moment_μB_per_formula_unit": 0.0, "dimensions_of_bonding": 3, "is_polar": false, "nearest_neighbours_Å": {"Ag–F": 2.07, "K–F": 2.7}, "neighbours": {"K": "8 F (4 at 2.70 and 4 at 2.80 Å)", "Ag1": "4 F at 2.07 Å [AgF₄ square, angles 87 to 93°]", "Ag2": "6 F (2 at 2.15 and 4 at 2.39 Å) [AgF₆ octahedron, uneven bonds, angles 79 to 101°]", "F1": "2 Ag at 2.15 Å (131° apart) and 2 K at 2.70 Å", "F2": "3 Ag (1 at 2.07 and 2 at 2.39 Å) and 1 K at 2.80 Å"}, "shortest_distances_of_other_pairs_Å": {"K–K": 3.68, "Ag–Ag": 3.68, "K–Ag": 3.92}, "lowest_mixture_of_other_formulas": [{"formula": "KAgF3", "space_group": "Pnma", "share_of_atoms": 0.5, "formation_energy_eV_per_atom": -2.045, "structure_is_from": "the Materials Project"}, {"formula": "Ag3F4", "space_group": "I-42d", "share_of_atoms": 0.35, "formation_energy_eV_per_atom": -1.241, "structure_is_by_analogy": true}, {"formula": "AgF2", "space_group": "Pbca", "share_of_atoms": 0.15, "formation_energy_eV_per_atom": -1.328, "structure_is_from": "the Materials Project"}], "energy_above_that_mixture_meV_per_atom": 22}, "notes_on_the_results": {"notes": ["Through its 4 F, Ag1 shares corners with 8 Ag (Ag–F–Ag 124°). Through its 6 F, Ag2 shares edges with 2 Ag, and corners with 6 Ag (Ag–F–Ag 124 to 131°). That count leaves out K.", "The relaxed crystal is itself among the listed phases, one from Alexandria.", "It has no gap, as the valence and conduction bands overlap, by at least 0.23 eV."]}, "run_times": {"relaxation_and_ground_state": ["The learned potential PET-MAD, first guess at the structure, which DFT may not use (10 atoms): 20 s on 4 vCPUs (AMD EPYC).", "r²SCAN single point, 14 runs: from 7 s (10 atoms, 120 k-points, light settings) to 46 s (20 atoms, 60 k-points, spin-polarised, light settings) on 4 vCPUs, summing to 4.9 min.", "r²SCAN relaxation, 3 runs (spin-polarised): from 48 s (10 atoms, 240 k-points, 6 steps) to 2.2 min (20 atoms, 60 k-points, 4 steps) on 4 vCPUs, summing to 3.9 min.", "r²SCAN relaxation (20 atoms, 300 k-points, spin-polarised, 2 steps): 35 s on 16 vCPUs (AMD EPYC).", "r²SCAN single point with band energies, 2 runs (10 atoms, 600 k-points, spin-polarised): 27 s (bands at 760 k-points) and 28 s (bands at 226 k-points) on 16 vCPUs.", "r²SCAN single point with band energies, 3 runs (10 atoms, 600 k-points, spin-polarised): from 55 s (bands at 16 k-points) to 63 s (bands at 26 k-points) on 4 vCPUs (Intel Xeon 6975P-C), summing to 3.0 min.", "Together these used 72 vCPU-minutes."]}}